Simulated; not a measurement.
{"material": "amorphous Al₇₈P₂₂ oxide", "family": "silicate glasses and oxynitrides", "design": {"base": "Al", "second": "P", "second_percent": 22, "third": null, "third_percent": 0, "fourth": null, "fourth_percent": 0, "nitrogen": 0}, "nominal_atomic_percent": {"Al": 28.68, "O": 63.24, "P": 8.09}, "method": "One cell of this glass, which learned potentials quenched from the melt and DFT then relaxed. One cell's values scatter about the glass's. Springs kept the hot anions from pairing. So fast a quench leaves more disorder than a real glass has, and the composition may really crystallise or unmix. VASP then calculated the cells in r²SCAN+rVV10 at one k-point, without spin. A cell counts as relaxed if no force is over 0.15 eV/Å. A learned potential proposes how the ions follow a strain or a field, and directions in which it slides are pinned. That can leave one cell's modulus a fifth too high. The moduli are Voigt's averages, an upper bound. Neighbours are counted within 1.32 times the cation's usual distance to its three nearest anions, and their means are over the cations. The mean bond length averages each kind of bond's median. The formation energy is from the elements' crystals and molecules, whose runs had their own cutoff and k-meshes, with no correction. The electrons' responses are plain r²SCAN's. The spectrum is of independent electrons on a finer mesh, with the empty bands raised by HSE06's shift. Tauc's line is fitted where α is 30,000 to 200,000 per cm, and no gap is given where it ends well below the cells' lowest transitions. The index is at 633 nm, from ε∞ in a finite field, with that spectrum's dispersion.", "check_against_measurements": {"summary": "Against measurements on dense films and bulk glasses of oxides and oxynitrides, this method's mean error, and its root-mean-square error in a change, were: density 1% low and 5% (45 cases); Young's modulus 18% low and 21% (29 cases); index 1% high and 3% (34 cases); dielectric constant κ 3% low and 37% (76 cases); Tauc gap 13% low and 23% (31 cases, and 1 with no value). Over amorphous materials of all sorts, they were 1% high and 2% for 50 bond lengths, and 1% high and 13% for 53 coordination numbers. No formation energy or thermal conductivity was compared.", "properties": {"density": {"bar": "met", "least_change_taken_as_resolved": "12%"}, "Young's modulus": {"bar": "missed, with an error in a change of 21% (23% among films), against a bar of 11% and 64% for predicting no change", "least_change_taken_as_resolved": "26%"}, "refractive index": {"bar": "missed, with an error in a change of 4.1% among films, against a bar of 3.5% and 19% for predicting no change", "least_change_taken_as_resolved": "7%"}, "dielectric constant κ": {"bar": "missed, with an error in a change of 37% (45% among films), against a bar of 15% and 90% for predicting no change", "least_change_taken_as_resolved": "45%"}, "Tauc gap": {"bar": "missed, with an error in a change of 23%, against a bar of 9% and 39% for predicting no change", "least_change_taken_as_resolved": "26%"}, "mean bond length": {"bar": "missed, with an error in a change of 2.7% among films, against a bar of 2% and 22% for predicting no change", "least_change_taken_as_resolved": "4%"}, "mean coordination number": {"bar": "missed, with an error in a change of 13% (15% among films), against a bar of 10% and 69% for predicting no change", "least_change_taken_as_resolved": "17%"}}}, "atoms_in_the_cell": {"Al": 28, "O": 62, "P": 8}, "density_g_per_cm3": 2.806, "youngs_modulus_gpa": 105.832, "mean_coordination": 4.25, "mean_bond_length_angstrom": 1.726, "formation_energy_ev_per_atom": -3.002, "static_dielectric_constant": 6.611, "refractive_index": 1.591, "tauc_gap_ev": 6.044, "bulk_modulus_gpa": 73.264, "shear_modulus_gpa": 42.022, "electronic_dielectric_constant": 2.499, "hse06_gap_between_levels_at_gamma_ev": 5.452, "failures": [], "structure_from_the_learned_potential": {"cubic_cell_side_angstrom": 10.544, "positions_angstrom": {"Al": [[8.361, 7.654, 2.653], [8.123, 6.967, 10.123], [9.866, 8.709, 4.539], [6.162, 1.956, 5.87], [7.774, 1.993, 8.517], [5.727, 6.784, 4.177], [5.561, 3.579, 2.515], [0.559, 0.205, 5.89], [9.17, 3.152, 5.944], [2.159, 9.316, 3.323], [2.576, 3.466, 2.917], [8.788, 4.979, 8.278], [9.034, 0.041, 1.973], [7.875, 3.838, 0.456], [9.508, 7.401, 7.628], [3.23, 1.306, 4.595], [4.688, 3.779, 0.108], [10.185, 8.489, 0.208], [2.611, 9.762, 7.859], [1.478, 5.154, 8.337], [3.626, 4.023, 6.18], [6.626, 4.435, 5.157], [1.401, 2.416, 6.967], [10.417, 6.117, 4.978], [3.195, 0.936, 1.397], [6.573, 7.372, 6.823], [4.969, 6.822, 9.952], [5.169, 9.838, 4.81]], "O": [[9.346, 10.072, 5.747], [2.646, 5.247, 2.63], [7.932, 6.442, 7.776], [0.871, 2.061, 8.653], [10.106, 10.082, 0.754], [3.969, 3.295, 1.704], [1.633, 6.02, 4.758], [4.438, 5.203, 9.812], [6.017, 10.054, 3.289], [2.595, 1.526, 2.925], [3.957, 6.86, 3.993], [6.689, 6.097, 5.6], [9.004, 7.442, 1.051], [1.839, 4.128, 6.936], [6.516, 7.402, 10.25], [3.795, 7.774, 0.381], [3.162, 3.243, 4.611], [2.617, 9.525, 9.608], [1.278, 7.847, 0.315], [8.4, 5.171, 9.983], [0.793, 3.496, 2.597], [7.388, 0.408, 1.453], [0.777, 9.741, 4.345], [0.989, 9.945, 7.368], [2.537, 9.729, 1.508], [9.403, 8.005, 9.251], [8.456, 0.51, 7.869], [6.073, 1.825, 7.761], [9.666, 7.077, 3.717], [2.272, 1.795, 0.162], [5.377, 3.606, 6.033], [4.827, 1.031, 5.288], [6.982, 0.244, 5.865], [5.84, 4.804, 3.656], [10.414, 1.956, 6.105], [7.581, 2.89, 5.229], [10.154, 7.584, 6.028], [6.757, 7.243, 2.911], [3.465, 9.949, 4.23], [10.383, 5.746, 8.101], [6.122, 1.977, 2.957], [4.696, 2.257, 9.727], [7.851, 2.396, 10.115], [8.951, 3.791, 1.869], [3.855, 5.827, 6.386], [9.58, 4.722, 5.46], [7.807, 8.745, 7.109], [4.056, 0.348, 8.086], [5.688, 8.286, 5.468], [8.832, 9.328, 3.194], [10.496, 2.598, 0.382], [6.237, 4.038, 0.973], [1.908, 7.646, 2.933], [3.635, 2.698, 7.539], [3.217, 8.362, 6.871], [1.623, 4.107, 9.81], [9.767, 1.546, 2.598], [8.541, 3.37, 7.649], [4.895, 0.554, 1.298], [2.566, 6.542, 8.38], [2.124, 1.152, 5.943], [5.042, 7.206, 8.049]], "P": [[10.147, 2.858, 1.95], [1.23, 2.636, 10.006], [2.566, 8.647, 0.29], [8.113, 10.182, 6.671], [3.628, 6.973, 7.35], [4.567, 1.757, 8.301], [2.561, 6.418, 3.582], [6.108, 0.592, 2.241]]}}, "structure_relaxed_by_dft": {"cubic_cell_side_angstrom": 10.569, "positions_angstrom": {"Al": [[8.396, 7.672, 2.666], [8.141, 6.984, 10.161], [9.886, 8.734, 4.559], [6.171, 1.954, 5.879], [7.789, 1.997, 8.53], [5.747, 6.802, 4.196], [5.58, 3.587, 2.522], [0.56, 0.202, 5.907], [9.194, 3.164, 5.951], [2.16, 9.345, 3.329], [2.591, 3.473, 2.93], [8.794, 4.987, 8.304], [9.05, 0.041, 1.978], [7.899, 3.838, 0.452], [9.52, 7.403, 7.648], [3.238, 1.308, 4.606], [4.705, 3.799, 0.115], [10.206, 8.507, 0.202], [2.622, 9.792, 7.879], [1.469, 5.159, 8.354], [3.627, 4.032, 6.197], [6.627, 4.442, 5.176], [1.407, 2.416, 6.981], [10.449, 6.139, 4.997], [3.206, 0.936, 1.396], [6.581, 7.392, 6.843], [4.984, 6.859, 9.972], [5.169, 9.859, 4.816]], "O": [[9.368, 10.089, 5.769], [2.634, 5.259, 2.66], [7.945, 6.453, 7.787], [0.901, 2.047, 8.67], [10.114, 10.097, 0.755], [3.985, 3.33, 1.713], [1.639, 6.079, 4.776], [4.474, 5.231, 9.846], [6.011, 10.082, 3.294], [2.626, 1.532, 2.929], [3.978, 6.847, 4.015], [6.677, 6.103, 5.63], [9.031, 7.459, 1.057], [1.836, 4.131, 6.954], [6.534, 7.432, 10.266], [3.799, 7.812, 0.363], [3.163, 3.25, 4.628], [2.617, 9.555, 9.626], [1.282, 7.884, 0.317], [8.405, 5.188, 10.01], [0.815, 3.475, 2.575], [7.401, 0.414, 1.474], [0.777, 9.763, 4.359], [0.998, 9.966, 7.383], [2.547, 9.756, 1.506], [9.424, 8.007, 9.274], [8.455, 0.514, 7.873], [6.081, 1.829, 7.776], [9.7, 7.1, 3.731], [2.296, 1.809, 0.164], [5.378, 3.608, 6.043], [4.833, 1.025, 5.305], [7.004, 0.248, 5.867], [5.867, 4.815, 3.662], [10.429, 1.956, 6.131], [7.594, 2.902, 5.256], [10.165, 7.601, 6.049], [6.797, 7.267, 2.946], [3.467, 9.97, 4.237], [10.394, 5.748, 8.123], [6.124, 1.981, 2.968], [4.71, 2.291, 9.737], [7.883, 2.399, 10.13], [8.999, 3.794, 1.846], [3.849, 5.836, 6.411], [9.624, 4.727, 5.458], [7.81, 8.77, 7.12], [4.06, 0.363, 8.123], [5.697, 8.312, 5.484], [8.857, 9.352, 3.203], [10.541, 2.582, 0.371], [6.264, 4.027, 0.978], [1.957, 7.672, 2.931], [3.641, 2.705, 7.551], [3.217, 8.371, 6.907], [1.623, 4.104, 9.822], [9.79, 1.549, 2.582], [8.559, 3.379, 7.662], [4.909, 0.569, 1.298], [2.564, 6.543, 8.403], [2.118, 1.16, 5.943], [5.043, 7.216, 8.068]], "P": [[10.188, 2.852, 1.93], [1.248, 2.63, 10.022], [2.57, 8.682, 0.284], [8.126, 10.204, 6.679], [3.625, 6.98, 7.376], [4.574, 1.774, 8.319], [2.576, 6.439, 3.599], [6.115, 0.597, 2.251]]}}, "run_times": ["melt and quench on the learned potential PET-MAD-S 1.6 (with VASP's single points, to correct its pressure), 6 runs (98 to 103 atoms): 4,398 to 6,075 s each on 4 vCPUs (AMD EPYC, Intel Xeon).", "r²SCAN+rVV10 relaxation in VASP, 6 runs (98 to 103 atoms): 213 to 410 s each on 16 vCPUs (AMD EPYC, Intel Xeon).", "r²SCAN response to a field in VASP, 4 runs (98 atoms): 387 to 939 s each on 16 vCPUs (AMD EPYC, Intel Xeon).", "r²SCAN+rVV10 force constants in VASP, 4 runs (98 atoms): 372 to 569 s each on 16 vCPUs (AMD EPYC).", "r²SCAN+rVV10 elastic constants in VASP, 6 runs (98 to 103 atoms): 604 to 1,687 s each on 16 vCPUs (AMD EPYC, Intel Xeon).", "HSE06 levels in VASP, 4 runs (98 atoms): 120 to 176 s each on 16 vCPUs (AMD EPYC, Intel Xeon).", "r²SCAN optical spectrum in VASP, 4 runs (98 atoms): 481 to 1,024 s each on 16 vCPUs (AMD EPYC)."]}